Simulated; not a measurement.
{"formula": "BaMg11Au", "space_group": "C2/m", "property": "Mössbauer parameters", "of": {"nucleus": "197Au"}, "method": {"name": "r²SCAN", "program": "dft", "known_error": "Those of linear gold(I) were 11 to 38% too small, and those of square-planar gold(III) up to 1.9 mm/s off, most of all where the measured one is near zero."}, "notes": ["Spin–orbit coupling is left out, which can move the gradients at and beside Au. In our tests it moved some heavy elements' by next to nothing, and Bi's in Bi₂Se₃ by over half.", "The line was fitted to shifts from −1.47 to +2.45 mm/s, so one outside that range may be further off."], "structure": {"cell": {"a": 5.762, "b": 14.752, "c": 7.838, "beta": 109.54}, "sites": [["Ba", "2a", 0, 0, 0], ["Mg", "2c", 0, 0, 0.5], ["Mg", "4e", 0.25, 0.25, 0], ["Mg", "8j", 0.0999, 0.3923, 0.2321], ["Mg", "8j", 0.1765, 0.1748, 0.361], ["Au", "2d", 0, 0.5, 0.5]], "relaxed_in": "r²SCAN", "starting_structure": "a calculated one from the Alexandria database"}, "values": {"sites": {"Au": {"isomer_shift_mm_per_s": null, "quadrupole_splitting_mm_per_s": -0.46, "Vzz_1e21_V_per_m2": -4.28, "asymmetry": 0.24, "Vzz_axis": "at 63° to its shortest bond (to Mg)"}}}, "ground_state": {"method": "r²SCAN", "program": "dft", "energy_above_hull_meV_per_atom": 31, "magnetic_order": "none"}, "notes_on_the_results": {"notes": ["The parameters are for atoms at rest. Velocities are for the γ ray of 77.3 keV. The splitting has the sign of eQVzz, for the ground level's tabulated quadrupole moment Q of +547 mb (Stone, IAEA, INDC(NDS)-0833, 2021).", "At Au the isomer shift comes out as +4.15 mm/s.", "At Au, a coarser mesh of k-points changes the quadrupole splitting by 0.05 mm/s.", "By Löwdin's projections in the DFT code, Au's d orbitals hold 9.82 electrons, and dxy + dx²−y² − (dxz + dyz)/2 − dz² is 0.00, with z along the axis of Vzz. These counts move charge from anions to cations, so they compare only between sites with like neighbours, and to about 0.03 electron. A positive imbalance makes Vzz more positive, but uneven p orbitals, which aren't counted, often outweigh it.", "The isomer shift is against a source in Pt, from the density at the nucleus by a straight line that is fitted to the measured shifts of 12 sites. It misses those by nearly a fifth of their range, so the shift isn't given as a value."]}, "run_times": {"this_property": ["r²SCAN single point with electric field gradients (13 atoms, 648 k-points): 2.4 min on 4 vCPUs (Intel Xeon).", "r²SCAN single point with electric field gradients on a coarser k-mesh as a check (13 atoms, 324 k-points): 93 s on 4 vCPUs (Intel Xeon).", "r²SCAN single point (13 atoms, 324 k-points): 20 s on 16 vCPUs (AMD EPYC).", "Together these used 21 vCPU-minutes."]}}